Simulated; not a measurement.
{"subject": "Diffusion of the Si vacancy along the coincidence interface of Si-terminated CoSi2(111) with Ta-terminated WC-type TaN(0001)", "series": ["Vacancies, alone or with a guest, diffusing along the coincidence interface of Si-terminated CoSi2(111) with Ta-terminated WC-type TaN(0001), in which the moving element changes", "Diffusion of the Si vacancy along interfaces of CoSi2 (fluorite), in which the liner or cap changes"], "method": "Plane-wave PAW r²SCAN, at a cutoff of 510 eV, with no spin–orbit coupling, zero-point energy, tunnelling or entropy. The periodic cell has 189 sites and one defect, 9.9 Å from its images. Its size is fixed, as are the atoms at its second interface, 15.5 Å away through the CoSi2 and 11.0 Å on the other side. The perfect crystal's cell has 96 sites, and meshes that are about as dense. The perfect crystal's lowest form was also relaxed in r²SCAN in a cell of 324 sites. That changes its lowest energy by -0.12 eV in r²SCAN, and the segregation energies count from there. PBEsol and RPBE take r²SCAN's change. The perfect crystal's barriers are still the smaller cell's. A learned potential proposed the defect's forms and the hops between them, some of several atoms at once, from 4.5 Å into the CoSi2, where heights are negative, to 1.0 Å beyond the interface. An optimiser of ours then relaxed on r²SCAN's forces the forms that might be lowest, and the forms and saddles of the lowest routes, aiming at 0.03 eV/Å, on 4 k-points and with a Gaussian smearing of 0.25 eV. Those runs had no spin. For some lesser hop it found only a path that stays under the route's top, and no saddle. Hops in which atoms pass from site to site in a ring round the cell, or that take an antisite about half its width from the rest of the defect, were left out. Each relaxed hop was traced from end to end, in steps that move no atom by more than about 1 Å, so a short one may have no points but its ends and its top. No frequencies were calculated. Each energy is a single point on 24 k-points, with a search for lower electronic states, extrapolated from a smearing of 0.15 eV. There the program solves a few k-points and interpolates to the rest, and the search's trials take a coarser mesh. The other methods are such single points on r²SCAN's deciding structures, on 24 k-points, scaled to their own volume of CoSi2: PBEsol (480 eV, lengths × 0.9993) and RPBE (480 eV, lengths × 1.0144). Lengths, charges and moments are r²SCAN's. A route is a chain of hops that carries the defect on without end, at least partly along the named direction, and its migration barrier is its highest point over that defect's lowest form. Either element could hop into the vacancy, making antisites near it (up to three in the search's starts), so the defect is any such group that lacks one Si atom, and it travels whole. Routes that need a second vacancy are left out. The clean interface has the crystal's composition, and a strongly bound defect may mean that a real one doesn't. Each migration barrier counts from the lowest state in its own cell, so where the interface binds the mover it can have a higher one than the crystal and still carry more.", "known_errors": "In random cases without a gap, a second search, twice as hard and on another potential, changed the easiest direction's value by 0.03 eV on average (2% of the mean value), and by over 0.1 eV in 4 of 32, and the other direction's by 0.02 eV on average (1% of the mean value), and by over 0.1 eV in 3 of 32. In tests, mostly of metals' grain boundaries, a new search in a cell of about twice the area changed the easiest direction's value by 0.15 eV on average (8% of the mean value), and by over 0.1 eV in 7 of 12, and the other direction's by 0.13 eV on average (6% of the mean value), and by over 0.1 eV in 3 of 11. One ordered boundary or interface at 0 K isn't a real one, which is more disordered and has many routes. ", "lab_check": "This sort missed its lab check, of activation energies along wires' interfaces. Differences between liners or caps were off by 0.39 eV, or 128% of their measured size. Real liners and caps are often amorphous, and ours are crystals.", "clean_interface": {"method": "r²SCAN", "surface_cells_of_wire_and_partner": [7, 12], "angle_between_their_shortest_lattice_vectors_deg": 10.9, "wire_strain_percent": 0, "partner_principal_strains_percent": [-2.2, -2.2], "wire_thickness_A": 15.5, "partner_thickness_A": 11.0, "wire_atoms_in_a_full_layer": 21, "wire_atoms_added_at_the_interface": 0, "wires_outer_layers": [{"atoms": 21, "spacing_from_the_partners_first_layer_A": 2.78}], "pairs_across_the_interface": {"Co-N": {"shortest_A": 3.96}, "Co-Ta": {"shortest_A": 2.75, "within_3.55_A": {"pairs_per_nm2": 21.0, "mean_A": 3.06}}, "Si-N": {"shortest_A": 3.57}, "Si-Ta": {"shortest_A": 2.42, "within_3.37_A": {"pairs_per_nm2": 25.7, "mean_A": 2.79}}}, "a_layer_of_the_wire": "It has 3 planes, over which its values are means. The outermost plane is 2.15 Å from the partner's first layer.", "work_of_separation_J_m2": 3.88, "work_of_parting_one_layer_within_the_wire_J_m2": 2.96, "found_by": "learned potentials' searches over translations and the number of the wire's formula units, with the lowest forms relaxed in r²SCAN. The orientation and termination were chosen, and the interface was kept sharp."}, "doubts": ["Some of these results are doubtful; see the notes after them."], "in_the_perfect_crystal": [{"defect": "the Si vacancy", "searched": {"PET-MAD": {"starts": 70, "forms": 35, "paths": 66}, "r²SCAN": {"forms": 8, "paths": 1, "further_tops_looked_at": 3}}, "forms": [{"form": "A", "emptiest_Si_site_before_it_was_emptied": {"neighbours_A": {"Co": [2.3, 2.3, 2.3, 2.3], "Si": [2.66, 2.66, 2.66, 2.66, 2.66, 2.66]}, "next_atom_beyond_those_A": 3.76, "Voronoi_volume_A3": 13.5}, "nearest_atom_to_that_site_now_A": 2.15, "over_the_lowest_form_eV": {"r²SCAN": 0.0}}, {"form": "B", "antisites": ["Co on Si, 2.3 Å from the empty site"], "element_of_the_empty_site": "Co", "emptiest_Co_site_before_it_was_emptied": {"neighbours_A": {"Si": [2.3, 2.3, 2.3, 2.3, 2.3, 2.3, 2.3, 2.3]}, "next_atom_beyond_those_A": 3.76, "Voronoi_volume_A3": 10.6}, "nearest_atom_to_that_site_now_A": 2.14, "over_the_lowest_form_eV": {"r²SCAN": 0.69}}, {"form": "C", "atoms_between_sites": ["Co"], "element_of_the_empty_site": "Co", "emptiest_Co_site_before_it_was_emptied": {"neighbours_A": {"Si": [2.3, 2.3, 2.3, 2.3, 2.3, 2.3, 2.3, 2.3]}, "next_atom_beyond_those_A": 3.76, "Voronoi_volume_A3": 10.6}, "nearest_atom_to_that_site_now_A": 2.27, "host_atoms_well_off_their_sites": 1, "over_the_lowest_form_eV": {"r²SCAN": 0.75}}, {"form": "D", "antisites": ["Co on Si, 4.4 Å from the empty site"], "element_of_the_empty_site": "Co", "emptiest_Co_site_before_it_was_emptied": {"neighbours_A": {"Si": [2.3, 2.3, 2.3, 2.3, 2.3, 2.3, 2.3, 2.3]}, "next_atom_beyond_those_A": 3.76, "Voronoi_volume_A3": 10.6}, "nearest_atom_to_that_site_now_A": 2.28, "over_the_lowest_form_eV": {"r²SCAN": 0.75}}, {"form": "E", "atoms_between_sites": ["Co"], "element_of_the_empty_site": "Co", "emptiest_Co_site_before_it_was_emptied": {"neighbours_A": {"Si": [2.3, 2.3, 2.3, 2.3, 2.3, 2.3, 2.3, 2.3]}, "next_atom_beyond_those_A": 3.76, "Voronoi_volume_A3": 10.6}, "nearest_atom_to_that_site_now_A": 2.23, "host_atoms_well_off_their_sites": 1, "over_the_lowest_form_eV": {"r²SCAN": 1.16}}, {"form": "F", "antisites": ["Co on Si, 4.6 Å from the empty site", "Si on Co, 2.3 Å from the empty site"], "element_of_the_empty_site": "Si", "emptiest_Si_site_before_it_was_emptied": {"neighbours_A": {"Co": [2.3, 2.3, 2.3, 2.3], "Si": [2.66, 2.66, 2.66, 2.66, 2.66, 2.66]}, "next_atom_beyond_those_A": 3.76, "Voronoi_volume_A3": 13.5}, "nearest_atom_to_that_site_now_A": 1.99, "over_the_lowest_form_eV": {"r²SCAN": 1.93}}, {"form": "G", "emptiest_Si_site_before_it_was_emptied": {"neighbours_A": {"Co": [2.3, 2.3, 2.3, 2.3], "Si": [2.66, 2.66, 2.66, 2.66, 2.66, 2.66]}, "next_atom_beyond_those_A": 3.76, "Voronoi_volume_A3": 13.5}, "nearest_atom_to_that_site_now_A": 2.07, "host_atoms_well_off_their_sites": 1, "over_the_lowest_form_eV": {"r²SCAN": 2.36}}, {"form": "H", "antisites": ["Co on Si, 3.8 Å from the empty site", "Si on Co, 4.4 Å from the empty site"], "element_of_the_empty_site": "Si", "emptiest_Si_site_before_it_was_emptied": {"neighbours_A": {"Co": [2.3, 2.3, 2.3, 2.3], "Si": [2.66, 2.66, 2.66, 2.66, 2.66, 2.66]}, "next_atom_beyond_those_A": 3.76, "Voronoi_volume_A3": 13.5}, "nearest_atom_to_that_site_now_A": 2.13, "over_the_lowest_form_eV": {"r²SCAN": 2.61}}], "main_hops": [{"hop": 1, "between_forms": ["A", "A"], "atoms_that_move_A": [["Si", 2.74]], "Si_at_the_top": {"neighbours_A": {"Co": [2.1, 2.1]}, "next_atom_beyond_those_A": 2.74, "Voronoi_volume_A3": 15.8, "Bader_charge_e": 0.88}, "top_over_its_two_ends_eV": {"r²SCAN": [1.91, 1.91]}, "top_over_the_lowest_form_eV": {"r²SCAN": 1.91}}], "lowest_route_in_any_direction": {"hops_in_a_repeat": 2, "repeat_A": 3.76, "highest_hop": 1, "migration_barrier_eV": {"r²SCAN": 1.91, "PBEsol": 1.73, "RPBE": 1.64}}}], "at_the_interface": [{"defect": "the Si vacancy", "searched": {"PET-MAD": {"starts": 805, "forms": 322, "paths": 1383}, "r²SCAN": {"forms": 19, "paths": 15, "further_tops_looked_at": 19}}, "forms": [{"form": "A", "emptiest_Si_site_before_it_was_emptied": {"height_A": -1.19, "neighbours_A": {"Co": [2.15, 2.26, 2.28], "Si": [2.39, 2.52, 2.67], "Ta": [2.42]}, "next_atom_beyond_those_A": 3.28, "Voronoi_volume_A3": 13.6}, "nearest_atom_to_that_site_now_A": 1.8, "over_the_lowest_form_eV": {"r²SCAN": 0.0}}, {"form": "B", "emptiest_Si_site_before_it_was_emptied": {"height_A": -1.19, "neighbours_A": {"Co": [2.15, 2.26, 2.28], "Si": [2.39, 2.52, 2.67], "Ta": [2.42]}, "next_atom_beyond_those_A": 3.28, "Voronoi_volume_A3": 13.6}, "nearest_atom_to_that_site_now_A": 1.56, "host_atoms_well_off_their_sites": 1, "over_the_lowest_form_eV": {"r²SCAN": 0.54}}, {"form": "C", "emptiest_Si_site_before_it_was_emptied": {"height_A": -1.19, "neighbours_A": {"Co": [2.15, 2.26, 2.28], "Si": [2.39, 2.52, 2.67], "Ta": [2.42]}, "next_atom_beyond_those_A": 3.28, "Voronoi_volume_A3": 13.6}, "nearest_atom_to_that_site_now_A": 1.8, "host_atoms_well_off_their_sites": 1, "over_the_lowest_form_eV": {"r²SCAN": 0.64}}, {"form": "D", "emptiest_Si_site_before_it_was_emptied": {"height_A": -1.04, "neighbours_A": {"Co": [2.17, 2.24, 2.27], "Si": [2.44, 2.59, 2.74], "Ta": [2.47]}, "next_atom_beyond_those_A": 2.76, "Voronoi_volume_A3": 13.0}, "nearest_atom_to_that_site_now_A": 1.66, "over_the_lowest_form_eV": {"r²SCAN": 0.66}}, {"form": "E", "emptiest_Si_site_before_it_was_emptied": {"height_A": -2.48, "neighbours_A": {"Co": [2.24, 2.25, 2.47, 2.48], "Si": [2.44, 2.56, 2.58, 2.6, 2.62, 2.77]}, "next_atom_beyond_those_A": 3.72, "Voronoi_volume_A3": 13.1}, "nearest_atom_to_that_site_now_A": 1.94, "host_atoms_well_off_their_sites": 3, "over_the_lowest_form_eV": {"r²SCAN": 0.68}}, {"form": "F", "emptiest_Si_site_before_it_was_emptied": {"height_A": -1.11, "neighbours_A": {"Co": [2.19, 2.22, 2.23]}, "next_atom_beyond_those_A": 2.52, "Voronoi_volume_A3": 12.9}, "nearest_atom_to_that_site_now_A": 1.36, "host_atoms_well_off_their_sites": 1, "over_the_lowest_form_eV": {"r²SCAN": 0.91}}, {"form": "G", "emptiest_Si_site_before_it_was_emptied": {"height_A": -1.1, "neighbours_A": {"Co": [2.16, 2.21, 2.24], "Si": [2.47, 2.56, 2.67], "Ta": [2.52, 2.81, 2.84]}, "next_atom_beyond_those_A": 3.5, "Voronoi_volume_A3": 12.6}, "nearest_atom_to_that_site_now_A": 1.76, "over_the_lowest_form_eV": {"r²SCAN": 0.93}}, {"form": "H", "emptiest_Si_site_before_it_was_emptied": {"height_A": -1.1, "neighbours_A": {"Co": [2.16, 2.21, 2.24], "Si": [2.47, 2.56, 2.67], "Ta": [2.52, 2.81, 2.84]}, "next_atom_beyond_those_A": 3.5, "Voronoi_volume_A3": 12.6}, "nearest_atom_to_that_site_now_A": 1.57, "host_atoms_well_off_their_sites": 2, "over_the_lowest_form_eV": {"r²SCAN": 1.01}}, {"form": "I", "atoms_between_sites": ["Co"], "element_of_the_empty_site": "Co", "emptiest_Co_site_before_it_was_emptied": {"height_A": -1.94, "neighbours_A": {"Si": [2.2, 2.21, 2.22, 2.23, 2.24, 2.25, 2.28]}, "next_atom_beyond_those_A": 2.94, "Voronoi_volume_A3": 10.5}, "nearest_atom_to_that_site_now_A": 1.4, "host_atoms_well_off_their_sites": 1, "over_the_lowest_form_eV": {"r²SCAN": 1.13}}, {"form": "J", "emptiest_Si_site_before_it_was_emptied": {"height_A": -2.48, "neighbours_A": {"Co": [2.24, 2.28, 2.34, 2.52], "Si": [2.39, 2.59, 2.6, 2.67, 2.71, 2.72]}, "next_atom_beyond_those_A": 3.73, "Voronoi_volume_A3": 13.1}, "nearest_atom_to_that_site_now_A": 1.75, "over_the_lowest_form_eV": {"r²SCAN": 1.17}}, {"form": "K", "emptiest_Si_site_before_it_was_emptied": {"height_A": -2.48, "neighbours_A": {"Co": [2.25, 2.25, 2.43, 2.46], "Si": [2.47, 2.55, 2.6, 2.62, 2.65, 2.73]}, "next_atom_beyond_those_A": 3.64, "Voronoi_volume_A3": 13.1}, "nearest_atom_to_that_site_now_A": 1.64, "host_atoms_well_off_their_sites": 3, "over_the_lowest_form_eV": {"r²SCAN": 1.34}}, {"form": "L", "emptiest_Si_site_before_it_was_emptied": {"height_A": -2.49, "neighbours_A": {"Co": [2.25, 2.32, 2.33, 2.37], "Si": [2.52, 2.59, 2.6, 2.64, 2.69, 2.71]}, "next_atom_beyond_those_A": 3.62, "Voronoi_volume_A3": 13.1}, "nearest_atom_to_that_site_now_A": 2.0, "host_atoms_well_off_their_sites": 2, "over_the_lowest_form_eV": {"r²SCAN": 1.71}}], "main_hops": [{"hop": 1, "between_forms": ["J", "L"], "atoms_that_move_A": [["Si", 1.77], ["Si", 1.68]], "Si_at_the_top": {"height_A": -1.3, "neighbours_A": {"Co": [2.22, 2.28], "Si": [2.35]}, "next_atom_beyond_those_A": 2.71, "Voronoi_volume_A3": 15.5, "Bader_charge_e": 0.1}, "top_over_its_two_ends_eV": {"r²SCAN": [0.68, 0.14]}, "top_over_the_lowest_form_eV": {"r²SCAN": 1.85}}, {"hop": 2, "between_forms": ["I", "L"], "atoms_that_move_A": [["Si", 2.24], ["Co", 0.96], ["Si", 0.94]], "Si_at_the_top": {"height_A": -1.83, "neighbours_A": {"Co": [2.16, 2.19, 2.31]}, "next_atom_beyond_those_A": 2.64, "Voronoi_volume_A3": 14.8, "Bader_charge_e": 0.59}, "top_over_its_two_ends_eV": {"r²SCAN": [0.9, 0.32]}, "top_over_the_lowest_form_eV": {"r²SCAN": 2.02}}, {"hop": 3, "between_forms": ["K", "I"], "atoms_that_move_A": [["Si", 2.22], ["Co", 1.36], ["Si", 0.85]], "Si_at_the_top": {"height_A": -2.35, "neighbours_A": {"Co": [2.18, 2.29, 2.31, 2.39], "Si": [2.37, 2.45]}, "next_atom_beyond_those_A": 2.85, "Voronoi_volume_A3": 14.2, "Bader_charge_e": 0.39}, "top_over_its_two_ends_eV": {"r²SCAN": [0.89, 1.11]}, "top_over_the_lowest_form_eV": {"r²SCAN": 2.23}}, {"hop": 4, "between_forms": ["A", "G"], "atoms_that_move_A": [["Si", 2.81], ["Si", 2.31]], "Si_at_the_top": {"height_A": -1.96, "neighbours_A": {"Co": [2.14, 2.15]}, "next_atom_beyond_those_A": 2.56, "Voronoi_volume_A3": 14.4, "Bader_charge_e": 0.51}, "top_over_its_two_ends_eV": {"r²SCAN": [2.27, 1.33]}, "top_over_the_lowest_form_eV": {"r²SCAN": 2.27}}], "lowest_route_along_[-101]": {"hops_in_a_repeat": 10, "repeat_A": {"[-101]": 7.52, "[1-21]": 6.51}, "highest_hop": 4, "migration_barrier_eV": {"r²SCAN": 2.27, "PBEsol": 2.02, "RPBE": 1.89}}, "lowest_route_along_[1-21]": {"hops_in_a_repeat": 10, "repeat_A": {"[-101]": 7.52, "[1-21]": 6.51}, "highest_hop": 4, "migration_barrier_eV": {"r²SCAN": 2.27, "PBEsol": 2.02, "RPBE": 1.89}}}], "result": {"in the perfect crystal": {"migration_barrier_eV": {"r²SCAN": 1.91, "PBEsol": 1.73, "RPBE": 1.64}}, "along [-101]": {"migration_barrier_eV": {"r²SCAN": 2.27, "PBEsol": 2.02, "RPBE": 1.89}}, "along [1-21]": {"migration_barrier_eV": {"r²SCAN": 2.27, "PBEsol": 2.02, "RPBE": 1.89}}, "segregation_energy_eV_negative_if_bound": {"r²SCAN": -1.57, "PBEsol": -1.57, "RPBE": -1.27}, "easiest_top_over_the_lowest_state_in_the_perfect_crystal_eV": {"r²SCAN": 0.69, "PBEsol": 0.45, "RPBE": 0.61}, "easiest_direction_less_the_perfect_crystal_eV": {"r²SCAN": 0.35, "PBEsol": 0.29, "RPBE": 0.25}, "agreement": "The methods agree on the sign. In r²SCAN, PBEsol and RPBE the migration barrier is higher along the interface. They span 0.10 eV, or 29% of the largest.", "with_the_segregation_energy_counted": {"about": "That difference plus the segregation energy is the change in the activation energy of the flux that this defect carries, while it's dilute and in equilibrium with the perfect crystal. A strongly bound one soon fills its sites, and then gains less. Another defect may carry more.", "easiest_direction_less_the_perfect_crystal_eV": {"r²SCAN": -1.22, "PBEsol": -1.28, "RPBE": -1.03}, "agreement": "The methods agree on the sign. In r²SCAN, PBEsol and RPBE that flux has a lower activation energy along the interface. They span 0.25 eV, or 20% of the largest."}, "log10_rates": {"about": "The common logarithm of (kT/h) exp(−E/kT), per second, with that migration barrier as E. The prefactor is assumed, and entropies and correlation are left out, so it may be off by a few powers of ten. It's for a defect that is already there.", "at_100_C": {"easiest direction": {"r²SCAN": -17.8, "PBEsol": -14.4, "RPBE": -12.6, "spread": 5.2}, "perfect crystal": {"r²SCAN": -12.9, "PBEsol": -10.5, "RPBE": -9.3, "spread": 3.6}}, "at_400_C": {"easiest direction": {"r²SCAN": -3.8, "PBEsol": -2.0, "RPBE": -1.0, "spread": 2.8}, "perfect crystal": {"r²SCAN": -1.2, "PBEsol": 0.2, "RPBE": 0.9, "spread": 2.1}}}}, "structures": {"of": "the Si vacancy, at the interface, relaxed in r²SCAN", "cell_A": [[9.3964, 3.255, 0.0], [-7.5171, 6.51, 0.0], [-0.1639, 0.9145, 26.5371]], "interface_at_z_A": 13.27, "symbols": "Co Co Co Co Co Co Co N N N N N N N N N N N N Ta Ta Ta Ta Ta Ta Ta Ta Ta Ta Ta Ta Si Si Si Si Si Si Si Si Si Si Si Si Si Si Co Co Co Co Co Co Co Co Co Co Co Co Co Co Co Co Co Co Co Co Co Co Co Co Co Co Co Co Ta Ta Ta Ta Ta Ta Ta Ta Ta Ta Ta Ta N N N N N N N N N N N N Ta Ta Ta Ta Ta Ta Ta Ta Ta Ta Ta Ta N N N N N N N N N N N N Ta Ta Ta Ta Ta Ta Ta Ta Ta Ta Ta Ta Si Si Si Si Si Si Si Si Si Si Si Si Si Si Si Si Si Si Si Si Si Si Si Si Si Si Si Si Si Si Si Si Si Si Si Si Si Si Si Si Si Si Si Si Si Si Si Si Si Si Si Si Si Si Si", "lowest_form_A": [[-0.28, 9.35, 25.7], [5.3, 6.03, 25.63], [-5.94, 5.94, 25.7], [-0.35, 2.76, 25.63], [-2.2, 6.02, 25.65], [3.42, 2.76, 26.13], [1.46, 6.03, 25.7], [3.73, 4.38, 21.62], [-0.01, 7.63, 21.68], [0.94, 4.9, 21.61], [1.87, 2.2, 21.62], [-2.83, 8.19, 21.63], [-1.88, 5.46, 21.58], [-0.97, 2.74, 21.58], [-4.71, 6.03, 21.6], [5.61, 6.57, 21.57], [6.53, 3.84, 21.6], [1.85, 9.8, 21.67], [2.8, 7.1, 21.67], [5.26, 4.99, 23.02], [1.55, 8.18, 23.33], [2.44, 5.46, 23.11], [3.42, 2.76, 23.17], [-1.25, 8.77, 23.11], [-0.32, 5.97, 23.08], [0.57, 3.22, 23.02], [-3.07, 6.56, 23.03], [-2.21, 3.84, 23.08], [8.09, 4.4, 23.07], [-5.94, 7.06, 23.11], [4.4, 7.66, 23.07], [1.67, 10.32, 25.23], [-2.22, 3.85, 25.54], [-4.14, 7.26, 25.21], [1.7, 3.81, 25.21], [-0.37, 7.23, 25.24], [5.19, 3.73, 25.2], [3.33, 7.01, 25.23], [7.32, 3.99, 0.1], [-3.95, 4.06, 0.1], [1.69, 0.74, 0.13], [-0.13, 4.01, 0.1], [-2.02, 7.27, 0.14], [3.58, 4.04, 0.13], [1.71, 7.27, 0.1], [1.69, 7.25, 2.37], [7.32, 4.0, 2.36], [-3.95, 4.0, 2.36], [1.65, 0.72, 2.4], [-0.19, 3.99, 2.37], [-2.04, 7.23, 2.41], [3.57, 4.03, 2.4], [3.54, 6.14, 5.49], [1.65, 9.39, 5.5], [-2.1, 2.89, 5.48], [-3.98, 6.13, 5.49], [1.67, 2.88, 5.49], [-0.21, 6.13, 5.5], [5.43, 2.88, 5.49], [5.4, 5.02, 8.59], [3.52, 8.23, 8.59], [-0.29, 1.79, 8.57], [-2.12, 5.03, 8.62], [3.56, 1.79, 8.57], [1.63, 5.02, 8.61], [-0.24, 8.26, 8.63], [7.18, 3.84, 11.81], [-3.94, 3.86, 11.82], [-5.92, 7.16, 11.35], [-0.25, 3.97, 11.86], [-2.14, 7.12, 11.88], [3.47, 3.97, 11.81], [1.57, 7.14, 11.88], [5.33, 4.95, 14.11], [1.58, 8.14, 14.41], [2.44, 5.46, 14.33], [3.44, 2.79, 14.31], [-1.2, 8.7, 14.35], [-0.32, 6.03, 14.28], [0.55, 3.33, 14.41], [-3.08, 6.62, 14.41], [-2.19, 3.92, 14.36], [8.13, 4.38, 14.32], [-5.95, 7.12, 14.26], [4.4, 7.67, 14.31], [3.76, 4.39, 15.75], [0.01, 7.63, 15.84], [0.91, 4.94, 15.83], [1.88, 2.23, 15.79], [-2.8, 8.22, 15.83], [-1.87, 5.5, 15.84], [-0.98, 2.77, 15.83], [-4.7, 6.03, 15.8], [5.62, 6.57, 15.76], [6.58, 3.87, 15.76], [1.88, 9.82, 15.8], [2.82, 7.08, 15.82], [5.32, 4.94, 17.2], [1.56, 8.19, 17.28], [2.5, 5.48, 17.25], [3.44, 2.77, 17.25], [-1.26, 8.74, 17.26], [-0.32, 6.02, 17.27], [0.62, 3.3, 17.26], [-3.14, 6.57, 17.27], [-2.21, 3.85, 17.25], [8.13, 4.39, 17.25], [-5.96, 7.11, 17.24], [4.37, 7.65, 17.24], [3.75, 4.39, 18.7], [-0.01, 7.65, 18.73], [0.93, 4.93, 18.71], [1.87, 2.22, 18.71], [-2.83, 8.2, 18.72], [-1.89, 5.48, 18.71], [-0.96, 2.76, 18.71], [-4.72, 6.02, 18.71], [5.62, 6.56, 18.69], [6.56, 3.85, 18.7], [1.87, 9.81, 18.72], [2.81, 7.1, 18.73], [5.3, 4.93, 20.14], [1.55, 8.18, 20.23], [2.49, 5.47, 20.18], [3.43, 2.76, 20.18], [-1.27, 8.72, 20.18], [-0.32, 6.01, 20.18], [0.62, 3.3, 20.16], [-3.15, 6.56, 20.16], [-2.21, 3.84, 20.15], [8.12, 4.38, 20.17], [-5.97, 7.1, 20.18], [4.36, 7.65, 20.17], [-5.83, 5.08, 1.6], [-0.19, 1.82, 1.59], [-2.06, 5.09, 1.59], [3.56, 1.82, 1.8], [1.68, 5.09, 1.6], [-0.18, 8.35, 1.6], [5.44, 5.09, 1.59], [1.66, 9.4, 3.2], [-2.08, 2.91, 3.18], [-3.96, 6.15, 3.19], [1.68, 2.91, 3.19], [-0.17, 6.14, 3.2], [5.45, 2.91, 3.19], [3.57, 6.19, 3.19], [-3.98, 3.97, 4.7], [-5.86, 7.22, 4.72], [-0.21, 3.97, 4.7], [-2.09, 7.22, 4.73], [3.55, 3.97, 4.72], [1.66, 7.22, 4.71], [7.3, 3.98, 4.69], [3.53, 8.3, 6.26], [-0.22, 1.8, 6.25], [-2.1, 5.05, 6.28], [3.55, 1.79, 6.26], [1.66, 5.04, 6.28], [-0.22, 8.29, 6.29], [5.42, 5.05, 6.26], [-2.14, 2.88, 7.79], [-3.99, 6.11, 7.79], [1.63, 2.87, 7.79], [-0.24, 6.1, 7.81], [5.43, 2.86, 7.79], [3.51, 6.08, 7.8], [1.63, 9.35, 7.8], [-3.98, 3.94, 9.4], [-5.88, 7.2, 9.14], [-0.26, 3.95, 9.41], [-2.11, 7.18, 9.43], [3.49, 3.94, 9.39], [1.62, 7.16, 9.42], [7.26, 3.9, 9.39], [-0.27, 1.78, 10.82], [-2.08, 5.04, 10.92], [3.52, 1.72, 10.82], [1.56, 5.03, 10.91], [-0.26, 8.16, 10.94], [5.38, 4.99, 10.84], [3.47, 8.21, 10.84], [-2.08, 2.7, 12.2], [-4.2, 6.09, 12.25], [1.66, 2.68, 12.25], [5.25, 2.83, 12.18], [3.56, 6.15, 12.19], [1.7, 9.44, 12.26]], "top_of_the_easiest_route_A": [[-0.28, 9.35, 25.7], [5.3, 6.03, 25.63], [-5.94, 5.94, 25.7], [-0.35, 2.76, 25.63], [-2.2, 6.02, 25.65], [3.42, 2.76, 26.13], [1.46, 6.03, 25.7], [3.73, 4.38, 21.62], [-0.01, 7.63, 21.68], [0.94, 4.9, 21.61], [1.87, 2.2, 21.62], [-2.83, 8.19, 21.63], [-1.88, 5.46, 21.58], [-0.97, 2.74, 21.58], [-4.71, 6.03, 21.6], [5.61, 6.57, 21.57], [6.53, 3.84, 21.6], [1.85, 9.8, 21.67], [2.8, 7.1, 21.67], [5.26, 4.99, 23.02], [1.55, 8.18, 23.33], [2.44, 5.46, 23.11], [3.42, 2.76, 23.17], [-1.25, 8.77, 23.11], [-0.32, 5.97, 23.08], [0.57, 3.22, 23.02], [-3.07, 6.56, 23.03], [-2.21, 3.84, 23.08], [8.09, 4.4, 23.07], [-5.94, 7.06, 23.11], [4.4, 7.66, 23.07], [1.67, 10.32, 25.23], [-2.22, 3.85, 25.54], [-4.14, 7.26, 25.21], [1.7, 3.81, 25.21], [-0.37, 7.23, 25.24], [5.19, 3.73, 25.2], [3.33, 7.01, 25.23], [7.32, 3.99, 0.1], [-3.95, 4.06, 0.1], [1.69, 0.74, 0.13], [-0.13, 4.01, 0.1], [-2.02, 7.27, 0.14], [3.58, 4.04, 0.13], [1.71, 7.27, 0.1], [1.72, 7.28, 2.37], [7.36, 4.03, 2.36], [-3.91, 4.03, 2.35], [1.69, 0.75, 2.4], [-0.15, 4.02, 2.36], [-1.99, 7.26, 2.4], [3.61, 4.06, 2.39], [3.63, 6.2, 5.47], [1.72, 9.45, 5.51], [-2.01, 2.96, 5.46], [-3.88, 6.19, 5.46], [1.76, 2.95, 5.47], [-0.11, 6.2, 5.54], [5.53, 2.94, 5.49], [5.54, 5.14, 8.55], [3.67, 8.34, 8.52], [-0.13, 1.93, 8.55], [-1.95, 5.12, 8.62], [3.67, 1.85, 8.52], [1.83, 5.11, 8.64], [-0.15, 8.39, 8.67], [7.41, 4.06, 11.74], [-3.66, 3.98, 11.83], [-5.8, 7.29, 11.31], [0.09, 4.35, 11.96], [-2.14, 7.07, 12.06], [3.94, 3.83, 11.8], [2.16, 7.22, 11.87], [5.33, 4.92, 14.21], [1.52, 8.12, 14.34], [2.42, 5.41, 14.24], [3.45, 2.75, 14.32], [-1.25, 8.72, 14.23], [-0.41, 5.98, 14.43], [0.54, 3.29, 14.39], [-3.12, 6.57, 14.47], [-2.24, 3.9, 14.43], [8.11, 4.36, 14.32], [-5.97, 7.1, 14.28], [4.35, 7.64, 14.28], [3.74, 4.38, 15.74], [-0.04, 7.64, 15.82], [0.9, 4.91, 15.83], [1.86, 2.21, 15.79], [-2.82, 8.2, 15.83], [-1.92, 5.48, 15.91], [-0.99, 2.75, 15.84], [-4.74, 6.01, 15.81], [5.58, 6.56, 15.79], [6.55, 3.84, 15.76], [1.86, 9.79, 15.79], [2.77, 7.06, 15.77], [5.29, 4.92, 17.21], [1.54, 8.18, 17.26], [2.48, 5.46, 17.23], [3.42, 2.76, 17.24], [-1.28, 8.73, 17.24], [-0.34, 6.01, 17.29], [0.6, 3.29, 17.27], [-3.17, 6.56, 17.29], [-2.23, 3.83, 17.28], [8.12, 4.37, 17.25], [-5.98, 7.09, 17.25], [4.34, 7.63, 17.24], [3.73, 4.38, 18.7], [-0.02, 7.64, 18.73], [0.92, 4.92, 18.71], [1.86, 2.2, 18.71], [-2.84, 8.19, 18.72], [-1.9, 5.47, 18.73], [-0.97, 2.74, 18.71], [-4.74, 6.01, 18.71], [5.6, 6.55, 18.7], [6.55, 3.84, 18.7], [1.85, 9.8, 18.72], [2.79, 7.09, 18.72], [5.3, 4.92, 20.14], [1.54, 8.18, 20.22], [2.49, 5.47, 20.18], [3.42, 2.76, 20.18], [-1.27, 8.72, 20.18], [-0.32, 6.01, 20.18], [0.61, 3.29, 20.16], [-3.15, 6.56, 20.17], [-2.22, 3.84, 20.16], [8.12, 4.37, 20.17], [-5.98, 7.09, 20.18], [4.36, 7.64, 20.17], [-5.8, 5.1, 1.59], [-0.16, 1.85, 1.59], [-2.02, 5.11, 1.59], [3.61, 1.85, 1.8], [1.72, 5.11, 1.6], [-0.15, 8.37, 1.6], [5.48, 5.12, 1.58], [1.7, 9.44, 3.2], [-2.03, 2.94, 3.16], [-3.9, 6.18, 3.18], [1.72, 2.94, 3.18], [-0.12, 6.18, 3.21], [5.5, 2.94, 3.19], [3.61, 6.22, 3.17], [-3.89, 4.03, 4.68], [-5.78, 7.28, 4.71], [-0.12, 4.04, 4.7], [-1.99, 7.28, 4.72], [3.64, 4.03, 4.71], [1.74, 7.29, 4.7], [7.38, 4.04, 4.68], [3.63, 8.37, 6.22], [-0.13, 1.87, 6.24], [-1.99, 5.12, 6.28], [3.64, 1.85, 6.22], [1.77, 5.11, 6.29], [-0.13, 8.36, 6.33], [5.52, 5.12, 6.24], [-2.0, 2.98, 7.75], [-3.84, 6.18, 7.75], [1.79, 2.97, 7.76], [-0.06, 6.21, 7.85], [5.54, 2.97, 7.77], [3.66, 6.18, 7.77], [1.74, 9.45, 7.82], [-3.82, 4.04, 9.36], [-5.76, 7.28, 9.11], [-0.06, 4.08, 9.41], [-2.0, 7.27, 9.36], [3.72, 3.99, 9.36], [1.77, 7.3, 9.45], [7.43, 4.04, 9.33], [-0.12, 1.87, 10.78], [-1.88, 5.13, 10.88], [3.67, 1.77, 10.8], [1.96, 5.1, 10.89], [0.07, 6.75, 12.11], [5.64, 5.12, 10.78], [3.74, 8.33, 10.75], [-1.7, 2.88, 12.28], [-4.21, 6.17, 12.3], [1.86, 2.83, 12.22], [6.09, 2.44, 11.31], [3.93, 6.04, 12.2], [1.84, 9.49, 12.2]]}, "notes_on_the_results": {"doubts": ["For the Si vacancy, at the interface: in this narrow cell it can travel through its periodic image, by a closed row of displaced atoms or by leaving a part of itself behind, which is no lone defect's route. Such forms, and the hops whose proposed paths do so, were set aside. "]}, "run_times": ["search for forms and paths on the learned potential PET-MAD, 2 runs (188 atoms): 4,114 to 13,632 s each on 16 vCPUs (AMD EPYC, Intel Xeon).", "r²SCAN relaxations of forms, paths and saddles in the DFT code, 36 runs (95 to 188 atoms): 194 to 4,352 s each on 8 vCPUs (AMD EPYC, AMD EPYC 9755, Intel Xeon).", "r²SCAN relaxations of forms, paths and saddles in the DFT code, in which at least one calculation stopped for want of memory, 37 runs: 730 to 7,245 s each on 8 vCPUs (AMD EPYC, AMD EPYC 9755, Intel Xeon).", "r²SCAN relaxations of forms, paths and saddles in the DFT code, 37 runs (188 atoms): 415 to 9,686 s each on 16 vCPUs (AMD EPYC, AMD EPYC 9755, Intel Xeon, Intel Xeon 6975P-C, Intel Xeon Platinum 8488C).", "search for forms and paths on the learned potential PET-MAD, 18 runs (95 to 188 atoms): 2 to 4,444 s each on 8 vCPUs (AMD EPYC, Intel Xeon).", "r²SCAN single point, with a search for lower electronic states, in the DFT code, 18 runs (188 to 324 atoms): 69 to 121 s each on one H100.", "PBEsol stresses of the perfect crystal, for its lattice, in the DFT code (3 atoms): 6 s on 16 vCPUs (AMD EPYC).", "PBEsol single point, with a search for lower electronic states, in the DFT code, 3 runs (188 atoms): 30 to 58 s each on one H100.", "RPBE stresses of the perfect crystal, for its lattice, in the DFT code (3 atoms): 6 s on 16 vCPUs (AMD EPYC).", "RPBE single point, with a search for lower electronic states, in the DFT code, 3 runs (188 atoms): 30 to 37 s each on one H100.", "r²SCAN single point, with a search for lower electronic states, in the DFT code, 5 runs (95 to 189 atoms): 28 to 73 s each on one H200.", "PBEsol single point, with a search for lower electronic states, in the DFT code (189 atoms): 31 s on one H200.", "RPBE single point, with a search for lower electronic states, in the DFT code (189 atoms): 32 s on one H200.", "r²SCAN single point, with a search for lower electronic states, in the DFT code, 7 runs (95 to 96 atoms): 327 to 537 s each on 8 vCPUs (AMD EPYC).", "r²SCAN single point, with a search for lower electronic states, in the DFT code, in which at least one calculation stopped for want of memory, 4 runs (95 atoms): 444 to 504 s each on 8 vCPUs (AMD EPYC).", "PBEsol single point, with a search for lower electronic states, in the DFT code, 3 runs (95 to 96 atoms): 219 to 285 s each on 8 vCPUs (AMD EPYC).", "RPBE single point, with a search for lower electronic states, in the DFT code, 3 runs (95 to 96 atoms): 174 to 321 s each on 8 vCPUs (AMD EPYC).", "r²SCAN relaxation (95 atoms): 125 s on 8 vCPUs (Intel Xeon).", "r²SCAN relaxation (323 atoms): 18 s on one H100."]}